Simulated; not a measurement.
{"reaction": "Ta(NtBu)(NEt2)3 → Ta(NtBu)(NEt2)2 + NEt2", "what": "Loss of NEt2 from (tert-butylimido)tris(diethylamido)tantalum (TBTDET) as a radical, in the gas", "ligands": {"NtBu": "tert-butylimido", "NEt2": "diethylamido"}, "about": "Each species is calculated as one uncharged molecule in vacuum, in its lowest form found, whatever its form in a real solid, liquid or vapour. Molecules are chosen to fill series, and some have never been made.", "series": ["Loss of NEt2 from M(NtBu)(NEt2)3 as a radical, in the gas", "Loss of X from Ta(NtBu)X3 as a radical, in the gas", "Loss of NEt2 from Ta(NEt2)3Z (Z doubly bound) as a radical, in the gas"], "method": {"program": "The DFT code, in Gaussian basis sets, with all electrons and scalar relativity (X2C).", "structures": "Shapes, conformers and spins were searched with the learned potential OrbMol-v2. The lowest few of each spin were then relaxed in PBE0-D3(BJ), which also gave the harmonic vibrations. That used x2c-TZVPPall on C and H, and the energies' basis on other atoms.", "energies": "Single points on those structures, each with a search for lower electronic states, in x2c-TZVPPall (quadruple zeta from K on) with added diffuse functions, and with no counterpoise correction. Open shells are unrestricted, and so is a singlet where that lowers it. Each species has the spin that is lowest in ωB97M-V, which is the main method. ωB97M(2) is a double hybrid. Its second-order term can fail badly for a partly filled d shell, above all in the first row.", "thermal_terms": "An ideal gas at 1 bar, of rigid rotors with PBE0-D3(BJ)'s unscaled harmonic vibrations. The entropy of modes under about 100 cm⁻¹ is damped by Grimme's formula. Only one conformer counts, so entropies and free energies of floppy molecules are rough. All the methods share these terms, and the spin–orbit shift.", "charges_and_bond_orders": "Intrinsic charges and spin populations come from the DFT code's own form of intrinsic atomic orbitals, and bond orders are Wiberg–Mayer indices in similar orbitals.", "spin_orbit_coupling": "Its shift is that of self-consistent two-component PBE0, in a triple-zeta basis with spin–orbit core potentials on heavy atoms. A light degenerate radical has its first-order lowering instead, and a free F, Cl or Br atom has its hydride's shift plus that lowering (an atom's from the DFT code's built-in PBE atom)."}, "check_against_measurements": "This reaction counts as unchecked, as the check had too few cases like it. On 30 measured transition metals' bond enthalpies (nearly all to F, Cl or methyl, and none of them to Zr or Hf), ωB97M-V is off by a mean of 18 kJ/mol (4.8%), and passes the marks that were set beforehand.", "check_of_the_search": "Of 139 random reactions that were searched again, with 2.5 times the effort and other random starts, 0 of 263 species and 2 of 32 saddles came out over 4 kJ/mol lower. The largest fall in a barrier was 41 kJ/mol (13%). The reaction enthalpies moved by a mean of 0.1 kJ/mol (0.04%). That leaves out 1 whose repeat hadn't ended.", "products_less_reactants": {"enthalpy_at_298_K_kJ_per_mol": {"ωB97M-V": 377.8, "PBE0-D3(BJ)": 366.9, "r²SCAN-D4": 350.8, "ωB97M(2)": 386.5}, "agreement": "The 4 values agree on its sign. They span 36 kJ/mol, or 9% of ωB97M-V's.", "its_parts_kJ_per_mol": {"ωB97M-V electronic energy": 389.7, "spin–orbit shift": -0.1, "PBE0-D3(BJ) zero-point energy": -12.9, "heating to 298 K": 1.1}, "PBE0-D3(BJ)_entropy_at_298_K_J_per_mol_K": 212, "ωB97M-V_Gibbs_energy_at_1_bar_kJ_per_mol": {"298 K": 315, "500 K": 270, "700 K": 225}, "D3(BJ)_dispersion's_part_of_PBE0's_value_kJ_per_mol": 37.6}, "the_broken_bond_in_PBE0-D3(BJ)": {"ligand": "NEt2", "distances_Å": {"Ta–N": 2.004}, "bond_order": 0.91, "relaxed_force_constant_N_per_m": 311, "ligand's_intrinsic_charge_e": -0.33, "ligand's_Bader_charge_e": -0.56, "electronic_energy_to_part_the_unrelaxed_fragments_kJ_per_mol": 413, "their_relaxation_afterwards_kJ_per_mol": {"the rest": -22, "the ligand": -13}}, "ceilings_on_the_rate": {"method": "A rough ceiling, as no path was searched: the equilibrium constant, times the rate at which the two products would rejoin if every collision of hard spheres 5 Å across did so, and at most kT/h. A barrier to rejoining, a change of spin or the need to line up makes the real rate lower, perhaps by powers of ten. It's the forward rate alone, in the high-pressure limit, so a small molecule at a reactor's pressure can be far slower, and a surface far faster. The rates aren't checked against measurements, and an error of 10 kJ/mol changes one 8-fold at 300 °C. The methods share their entropies, whose error can be tenfold too, and isn't in the spread.", "200 °C": {"log10_of_the_rate_per_s": {"ωB97M-V": -20.7, "PBE0-D3(BJ)": -19.5, "r²SCAN-D4": -17.8, "ωB97M(2)": -21.7}, "spread_across_methods_in_powers_of_ten": 3.9, "in_ωB97M-V": {"set_by": "the products' parting", "ΔH_kJ_per_mol": 376, "log10_of_the_prefactor_of_exp(−ΔH/RT)_per_s": 20.8}}, "300 °C": {"log10_of_the_rate_per_s": {"ωB97M-V": -13.4, "PBE0-D3(BJ)": -12.4, "r²SCAN-D4": -11.0, "ωB97M(2)": -14.2}, "spread_across_methods_in_powers_of_ten": 3.3, "in_ωB97M-V": {"set_by": "the products' parting", "ΔH_kJ_per_mol": 375, "log10_of_the_prefactor_of_exp(−ΔH/RT)_per_s": 20.7}}, "400 °C": {"log10_of_the_rate_per_s": {"ωB97M-V": -8.3, "PBE0-D3(BJ)": -7.5, "r²SCAN-D4": -6.2, "ωB97M(2)": -9.0}, "spread_across_methods_in_powers_of_ten": 2.8, "in_ωB97M-V": {"set_by": "the products' parting", "ΔH_kJ_per_mol": 374, "log10_of_the_prefactor_of_exp(−ΔH/RT)_per_s": 20.7}}}, "species": [{"species": "Ta(NtBu)(NEt2)3", "name": "(tert-butylimido)tris(diethylamido)tantalum (TBTDET)", "formula": "C16H39N4Ta", "spin": "singlet", "starts_relaxed": {"by the learned potential": 68, "by DFT, until clearly higher": 2}, "in_PBE0-D3(BJ)": {"bonds_to_the_centre": [{"ligand": "NtBu", "count": 1, "distances_Å": {"Ta–N": 1.771}, "bond_order": 2.03, "relaxed_force_constant_N_per_m": 733, "ligand's_intrinsic_charge_e": -0.42}, {"ligand": "NEt2", "count": 2, "distances_Å": {"Ta–N": 1.992}, "bond_order": 0.95, "relaxed_force_constant_N_per_m": 332, "ligand's_intrinsic_charge_e": -0.3}, {"ligand": "NEt2", "count": 1, "distances_Å": {"Ta–N": 2.004}, "bond_order": 0.91, "relaxed_force_constant_N_per_m": 311, "ligand's_intrinsic_charge_e": -0.33}], "angles_degrees": {"N–Ta–N": [108, 110, 111]}, "centre's_charge_e": {"intrinsic": 1.37, "Bader": 2.55}, "dipole_moment_D": 1.63, "highest_filled_level_eV": -5.66, "orbital_gap_eV": 5.39, "zero_point_energy_kJ_per_mol": 1424.6, "entropy_at_298_K_J_per_mol_K": 795, "strongest_harmonic_infrared_bands_[cm⁻¹,km/mol]": [[1344, 386], [2990, 181], [3048, 213], [3124, 280], [3131, 226]], "atoms_Å": "Ta 0.000 0.000 0.000; C 0.859 3.814 0.607; C 1.082 2.603 1.514; C 2.575 2.450 1.807; C 0.326 2.798 2.829; N 0.607 1.427 0.855; H 1.384 3.675 -0.340; H 1.225 4.729 1.078; H -0.203 3.936 0.391; H 2.962 3.328 2.331; H 3.136 2.329 0.879; H 2.749 1.569 2.427; H 0.470 1.935 3.481; H -0.743 2.910 2.643; H 0.680 3.690 3.352; C 3.191 -0.200 -2.725; C 2.830 -0.259 -1.249; N 1.523 -0.829 -0.982; C 1.363 -2.220 -1.364; C 2.277 -3.186 -0.627; H 2.442 0.367 -3.283; H 3.264 -1.193 -3.172; H 4.158 0.290 -2.857; H 2.834 0.750 -0.838; H 3.611 -0.812 -0.710; H 1.492 -2.342 -2.449; H 0.325 -2.518 -1.166; H 3.327 -3.011 -0.868; H 2.044 -4.217 -0.901; H 2.152 -3.075 0.452; C -1.824 -0.484 3.474; C -0.622 -1.138 2.808; N -0.742 -1.251 1.367; C -1.680 -2.260 0.907; C -1.244 -3.695 1.169; H -1.672 -0.410 4.553; H -2.741 -1.053 3.310; H -1.972 0.521 3.077; H -0.449 -2.126 3.254; H 0.269 -0.548 3.024; H -2.673 -2.095 1.346; H -1.831 -2.130 -0.173; H -1.163 -3.902 2.236; H -1.971 -4.396 0.753; H -0.272 -3.895 0.715; C -2.804 2.047 0.117; C -2.285 1.721 -1.269; N -1.440 0.540 -1.285; C -1.562 -0.240 -2.501; C -1.001 0.442 -3.739; H -3.430 2.942 0.095; H -1.976 2.226 0.805; H -3.396 1.218 0.511; H -1.758 2.595 -1.674; H -3.140 1.544 -1.934; H -1.044 -1.199 -2.372; H -2.619 -0.495 -2.668; H -1.112 -0.195 -4.620; H -1.518 1.382 -3.938; H 0.059 0.660 -3.599"}}, {"species": "Ta(NtBu)(NEt2)2", "name": "(tert-butylimido)bis(diethylamido)tantalum", "formula": "C12H29N3Ta", "spin": "doublet", "⟨S²⟩_in_ωB97M-V": 0.755, "starts_relaxed": {"by the learned potential": 68, "by DFT, until clearly higher": 2}, "in_PBE0-D3(BJ)": {"bonds_to_the_centre": [{"ligand": "NtBu", "count": 1, "distances_Å": {"Ta–N": 1.768}, "bond_order": 2.05, "relaxed_force_constant_N_per_m": 738, "ligand's_intrinsic_charge_e": -0.43}, {"ligand": "NEt2", "count": 2, "distances_Å": {"Ta–N": 1.985}, "bond_order": 0.97, "relaxed_force_constant_N_per_m": 317, "ligand's_intrinsic_charge_e": -0.29}], "angles_degrees": {"N–Ta–N": [112, 117, 128]}, "centre's_charge_e": {"intrinsic": 1.03, "Bader": 2.0}, "centre's_intrinsic_spin_population": 1.1, "dipole_moment_D": 2.63, "highest_filled_level_eV": -4.79, "orbital_gap_eV": 3.54, "zero_point_energy_kJ_per_mol": 1059.2, "entropy_at_298_K_J_per_mol_K": 670, "strongest_harmonic_infrared_bands_[cm⁻¹,km/mol]": [[1342, 380], [3009, 120], [3042, 104], [3126, 226], [3134, 96]], "atoms_Å": "Ta 0.000 0.000 0.000; C -1.164 -3.217 2.011; C 0.114 -2.387 2.124; C 0.200 -1.771 3.521; C 1.331 -3.281 1.886; N 0.086 -1.349 1.140; H -1.178 -4.015 2.757; H -1.238 -3.668 1.020; H -2.040 -2.583 2.162; H 0.238 -2.546 4.290; H -0.671 -1.141 3.711; H 1.097 -1.154 3.606; H 2.247 -2.690 1.936; H 1.275 -3.743 0.900; H 1.385 -4.072 2.638; C 0.360 -2.905 -1.968; C 0.188 -1.631 -2.762; N 0.122 -0.453 -1.928; C 0.151 0.795 -2.672; C -1.083 1.078 -3.514; H 1.279 -2.873 -1.381; H -0.469 -3.045 -1.273; H 0.402 -3.765 -2.638; H -0.718 -1.711 -3.378; H 1.026 -1.520 -3.465; H 0.288 1.629 -1.959; H 1.050 0.829 -3.301; H -1.009 2.059 -3.988; H -1.986 1.056 -2.900; H -1.199 0.336 -4.305; C -2.417 1.343 2.664; C -1.018 1.770 2.253; N -0.781 1.641 0.819; C -1.281 2.777 0.060; C -0.324 3.958 0.036; H -2.568 0.289 2.427; H -3.184 1.920 2.144; H -2.565 1.483 3.738; H -0.838 2.807 2.561; H -0.286 1.163 2.787; H -2.248 3.095 0.470; H -1.497 2.467 -0.968; H -0.757 4.800 -0.509; H -0.088 4.297 1.046; H 0.616 3.680 -0.446"}}, {"species": "NEt2", "name": "diethylaminyl radical", "formula": "C4H10N", "smiles": "CC[N]CC", "spin": "doublet", "⟨S²⟩_in_ωB97M-V": 0.754}], "run_times": ["search over shapes, conformers and spins, with the learned potential OrbMol-v2, 3 runs (15 to 60 atoms): 29 to 1,004 s each on 4 vCPUs (AMD EPYC, Intel Xeon).", "PBE0-D3(BJ) relaxations and vibrations, in the DFT code (60 atoms): 1,046 s on 32 vCPUs (AMD EPYC).", "single points in four functionals, with PBE0's charges and bond orders, in the DFT code (60 atoms): 303 s on 32 vCPUs (AMD EPYC).", "PBE0-D3(BJ) relaxations and vibrations, in the DFT code (45 atoms): 4,412 s on 16 vCPUs (AMD EPYC).", "single points in four functionals, with PBE0's charges and bond orders, in the DFT code (45 atoms): 387 s on 16 vCPUs (AMD EPYC).", "PBE0-D3(BJ) relaxations and vibrations, in the DFT code (15 atoms): 48 s on 4 vCPUs (AMD EPYC).", "single points in four functionals, with PBE0's charges and bond orders, in the DFT code (15 atoms): 64 s on 4 vCPUs (AMD EPYC).", "PBE0 single points without and with spin–orbit coupling, in the DFT code (60 atoms): 28 s on 32 vCPUs (AMD EPYC).", "PBE0 single points without and with spin–orbit coupling, in the DFT code (45 atoms): 234 s on 16 vCPUs (AMD EPYC).", "PBE0 single points without and with spin–orbit coupling, in the DFT code (15 atoms): 57 s on 4 vCPUs (AMD EPYC).", "PBE0-D3(BJ) single points of the two unrelaxed fragments, in the DFT code (45 atoms): 21 s on 16 vCPUs (AMD EPYC)."]}